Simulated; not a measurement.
{"property": "core-level binding energies and their shifts (XPS)", "surface": "bare W(110)", "species": "HexSH (hexanethiol), adsorbed whole. Its S is bonded to 2 W of the surface.", "structure_from": "r²SCAN+rVV10 in our DFT code relaxed it, after a search with a learned potential. It's the lowest structure found in which the adsorbate stays whole, but the search also met a lower product of a reaction. In that functional it lies at -2.35 eV from the clean slab and the free adsorbate.", "series": ["Core levels after adsorption of H2S and the thiols, RSH, on bare W(110), changing the group R", "Core levels after adsorption of HexSH on the close-packed faces of bare metals, changing the metal", "Core levels after adsorption of HexSH on the metals, nitrides and oxides that meet in selective deposition, changing the surface"], "slab": "The slab was cut from the bulk crystal, with 4 atomic layers. The lowest 2 are held at the bulk's places. Here its cell has 64 W, 6 C, S and 14 H in all, on 1.13 nm², which makes 0.88 of the added species per nm².", "definition": "A binding energy is the energy that takes one electron out of that atom's core shell, with the other electrons relaxed and the nuclei held, as in the main line of an X-ray photoelectron spectrum (XPS). It counts from the Fermi level. For a shift from a gas, the clean face's work function is added. A shift is this line less the other, so that a positive one is a higher binding energy. Its initial-state part is the change in the depth of the shell's Kohn–Sham level without a hole, and its final-state part is the rest, which is negative where the hole is better screened. Satellites, multiplets and vibrations are left out.", "method": "Plane-wave PAW DFT in VASP 6.6.1, in r²SCAN, RPBE and PBEsol, all on that one structure, with a cutoff of 450 eV, real-space projectors, Gaussian smearing of 0.15 eV, a Γ-centred 3×3 mesh, and the Coulomb kernel cut off across the vacuum. The PAW files are W_sv_GW, C, S_GW and H. Each energy is the difference of two self-consistent total energies, with and without the hole (ΔSCF). The hole is spherical and has no spin, and the rest of the core is frozen. The runs have no spin. The electron goes to the Fermi level. Our own classical correction, for a charge and its mirror image with the calculated dipole, takes out the repulsion of the hole's periodic images. Charges are Bader's, from critic2, and count the hole's own. They're only a rough guide to a shift, since a hole makes its atom's basin swell, and the border between two atoms of one element moves easily. So a species' gain of Bader electrons overstates what the hole draws from the slab, most of all where its atom is bonded to the surface. A bond here is a distance within about 0.4 Å of the sum of two covalent radii.", "scale": "The calculation gives only differences, so each functional is made to match one measured line of each element, which no shift depends on: S 2p3/2 at 170.2 eV in H2S gas (as given by Jolly, 1980); C 1s at 290.84 eV in CH4 gas (as given by Wang and Chong, 2025); W 4f7/2 at 31.4 eV from the Fermi level in tungsten (as given by the X-Ray Data Booklet).", "known_errors": "Our lab check was on faces of metals, clean and with atoms or small molecules. r²SCAN missed 19 measured shifts of the substrate's own top atoms by 0.07 eV on average, or 20% of their mean size (RPBE by 0.06 eV and PBEsol by 0.06 eV), and by 0.1 at most, and had the right sign in 15 of the 15 of 0.2 eV or more. It missed 34 binding energies by 0.20 eV on average, or 0.05% (RPBE by 0.26 eV and PBEsol by 0.27 eV), and by 0.7 at most. In a change of those from one species or surface to another it missed by 0.29 eV, or 23% of the changes' mean size. That met our own marks. It had no case like this one, with such a species on this sort of substrate, so these values' errors may be larger. On the molecules by which we chose the PAW files, r²SCAN's shifts differed on average from those of all-electron PySCF, whose whole core relaxes, by 0.29 eV for S (6%; 6 molecules; 0.05 eV in the final-state part alone), 0.05 eV for C (1%; 10 molecules; 0.03 eV in the final-state part alone) and 0.07 eV for W (1%; 4 molecules; 0.03 eV in the final-state part alone). In tests on Al, Cu or Ru, a line moved by 0.02 eV on average and 0.07 at most with the holes twice as far apart, at the same coverage (6 holes, in PBEsol); by 0.01 eV on average and 0.02 at most with a finer k-mesh (6 holes, in PBEsol); by 0.04 eV on average and 0.14 at most with a cutoff of 600 eV and exact projectors (6 holes, in r²SCAN). At the top of a tall species the holes' distance moved one by 0.11 eV. No thicker slab of a metal was tested. No shift of a surface species from a free molecule was checked against measurements, and such a one also has the error of the face's vacuum level. The lines are for this coverage, and include the field of the species in the other cells. In three PBEsol tests outside metals, a quarter of the coverage moved a line by 0.14 to 0.37 eV, or 14 to 27% of the species' change to the vacuum level. A line also depends on its structure: bonds 0.02 Å shorter moved one molecule's Hf 4f by 0.22 eV.", "substrate": {"about": "Its own lines are of a hole in a supercell of 64 atoms of the bulk crystal, at the slab's calculated lattice. The scales' crystals have lattices of their own, so even a pure metal's line can differ a little from the one that sets its scale.", "binding_energy_eV": {"W 4f7/2": {"r²SCAN": 31.39, "RPBE": 31.39, "PBEsol": 31.39}}, "clean_face's_work_function_eV": {"r²SCAN": 4.92, "RPBE": 4.68, "PBEsol": 4.92}, "work_function_with_the_species_in_r²SCAN_eV": 3.87}, "lines": [{"line": "S 2p3/2", "atom": "S1", "which_is": "S in HexSH, bonded to H and C, and to 2 W of the surface", "atoms_like_it_with_itself": 1, "bond_lengths_ang": {"H": [1.36], "C": [1.84], "surface W": [2.42, 2.43]}, "height_over_the_clean_face's_outermost_heavy_atom_ang": 2.0, "binding_energy_eV": {"r²SCAN": 164.1, "RPBE": 164.08, "PBEsol": 164.08}, "in_r²SCAN": {"bader_charge_without_and_with_the_hole_e": [-0.28, -0.41], "species'_gain_of_bader_electrons_with_the_hole": 0.76, "correction_for_the_hole's_images_already_included_eV": -0.01}}, {"line": "C 1s", "atom": "C2", "which_is": "C in HexSH, bonded to 2 H, C and S", "atoms_like_it_with_itself": 1, "bond_lengths_ang": {"H": [1.09, 1.09], "C": [1.52], "S": [1.84]}, "height_over_the_clean_face's_outermost_heavy_atom_ang": 3.4, "binding_energy_eV": {"r²SCAN": 285.0, "RPBE": 284.99, "PBEsol": 285.0}, "in_r²SCAN": {"bader_charge_without_and_with_the_hole_e": [-0.11, -1.1], "species'_gain_of_bader_electrons_with_the_hole": 0.69, "correction_for_the_hole's_images_already_included_eV": -0.04}}, {"line": "C 1s", "atom": "C3", "which_is": "C in HexSH, bonded to 2 H and 2 C", "atoms_like_it_with_itself": 3, "bond_lengths_ang": {"H": [1.1, 1.1], "C": [1.52, 1.52]}, "height_over_the_clean_face's_outermost_heavy_atom_ang": 3.9, "binding_energy_eV": {"r²SCAN": 284.68, "RPBE": 284.73, "PBEsol": 284.67}, "in_r²SCAN": {"bader_charge_without_and_with_the_hole_e": [0.05, -1.06], "species'_gain_of_bader_electrons_with_the_hole": 0.37, "range_of_the_like_atoms'_initial-state_shifts_from_this_one_eV": [-0.04, 0.13], "correction_for_the_hole's_images_already_included_eV": -0.14}}, {"line": "C 1s", "atom": "C4", "which_is": "C in HexSH, bonded to 2 H and 2 C", "atoms_like_it_with_itself": 1, "bond_lengths_ang": {"H": [1.1, 1.1], "C": [1.52, 1.53]}, "height_over_the_clean_face's_outermost_heavy_atom_ang": 4.5, "doubt": "With a hole in every cell the work function is under 2 eV, so the species probably draws too many electrons. In one such test, putting the holes twice as far apart cut those by 30%, and the line by 0.11 eV. The hole draws much of an electron from the slab, although it lies over 4 Å above the surface. That state may be weak in a spectrum, whose main line would then lie higher.", "binding_energy_eV": {"r²SCAN": 285.51, "RPBE": 285.54, "PBEsol": 285.5}, "in_r²SCAN": {"bader_charge_without_and_with_the_hole_e": [0.04, -1.06], "species'_gain_of_bader_electrons_with_the_hole": 0.51, "correction_for_the_hole's_images_already_included_eV": -0.16}}, {"line": "C 1s", "atom": "C5", "which_is": "C in HexSH, bonded to 3 H and C", "atoms_like_it_with_itself": 1, "bond_lengths_ang": {"H": [1.09, 1.09, 1.1], "C": [1.52]}, "height_over_the_clean_face's_outermost_heavy_atom_ang": 3.7, "binding_energy_eV": {"r²SCAN": 284.47, "RPBE": 284.52, "PBEsol": 284.42}, "in_r²SCAN": {"bader_charge_without_and_with_the_hole_e": [-0.01, -1.11], "species'_gain_of_bader_electrons_with_the_hole": 0.33, "correction_for_the_hole's_images_already_included_eV": -0.12}}, {"line": "W 4f7/2", "atom": "W6", "which_is": "surface W bonded to 10 W, and to S of the species", "atoms_like_it_with_itself": 2, "bond_lengths_ang": {"W": "2.70 to 3.19", "species S": [2.42]}, "height_over_the_clean_face's_outermost_heavy_atom_ang": 0.1, "binding_energy_eV": {"r²SCAN": 31.19, "RPBE": 31.2, "PBEsol": 31.2}, "shifts": [{"from": "the substrate's own line", "eV": {"r²SCAN": -0.2, "RPBE": -0.19, "PBEsol": -0.19}, "initial-state_part_in_r²SCAN_eV": -0.05, "final-state_part_in_r²SCAN_eV": -0.15}], "in_r²SCAN": {"bader_charge_without_and_with_the_hole_e": [0.13, -0.46], "correction_for_the_hole's_images_already_included_eV": 0.0}}], "agreement_of_the_functionals": {"shifts_whose_sign_they_agree_on": 1, "shifts_whose_sign_they_disagree_on": 0, "their_mean_span": "0.01 eV, or 7% of the shifts' mean size"}, "clean_face's_top_atoms'_binding_energies_in_r²SCAN_eV": ["W bonded to 10 W, 0.0 Å deep: 31.16", "W bonded to 14 W, 2.2 Å deep: 31.40"], "structure": {"about": "In Å, with z along the outward normal. The atoms with lines are numbered, and the rest of the species and the slab's nearest atoms follow.", "cell_ang": [[10.951, 0.0, 0.0], [-3.65, 10.325, 0.0], [0.0, 0.0, 22.0]], "atoms": ["S1 0.00 0.00 0.00", "C2 1.17 0.44 1.35", "C3 3.41 -1.80 1.84", "C4 1.22 -0.63 2.44", "C5 5.64 -3.00 1.68", "W6 -0.48 1.32 -1.98", "C 4.12 -3.13 1.65", "C 1.91 -1.94 2.05", "H 6.13 -3.94 1.45", "H 5.98 -2.67 2.67", "H 5.98 -2.26 0.95", "H 3.79 -3.84 2.41", "H 3.81 -3.56 0.68", "H 3.85 -1.28 2.71", "H 3.63 -1.15 0.97", "H 1.73 -2.66 2.85", "H 1.45 -2.36 1.15", "H 1.74 -0.19 3.30", "H 0.20 -0.83 2.78", "H 0.82 1.40 1.73", "H 2.13 0.58 0.84", "H -1.03 -0.32 0.83", "W 0.50 -1.32 -1.98", "W -1.37 3.87 -2.04", "W -1.35 0.00 -4.20", "W -3.20 1.29 -2.04", "W 0.46 2.60 -4.21", "W 0.46 6.46 -2.04", "W 2.31 1.31 -2.07", "W -7.73 -1.27 -2.05", "W -2.27 2.58 -4.20", "W -5.02 -1.28 -2.04", "W 1.37 3.88 -2.05", "W 1.37 0.01 -4.20", "W -2.30 -1.30 -2.07", "W 3.20 6.45 -2.04", "W 1.38 -3.87 -2.05"]}, "run_times": ["the ground state of a slab in VASP, in PBEsol and then RPBE and then r²SCAN (85 atoms): 4,427 s on 16 vCPUs (Intel Xeon).", "a core hole of a slab in VASP, in PBEsol and then RPBE and then r²SCAN, 6 runs (85 atoms): 5,648 to 11,565 s each on 16 vCPUs (AMD EPYC, Intel Xeon)."]}